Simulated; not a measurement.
{"formula": "FeCo3Ga2", "space_group": "P4/mmm", "property": "surface energy and work function", "of": {"face": "(0 0 1)", "terminations": ["Co, with Fe at 1.36 Å beneath it as cut", "Ga, with Co at 1.42 Å and Ga at 2.84 Å beneath it as cut"]}, "method": {"name": "r²SCAN on a slab", "program": "dft", "known_error": "In our r²SCAN tests on four faces of Fe and Ni, work functions were 0.25 to 1.0 eV too low, and Fe's mean surface energy matched measurement; other magnets' are untested."}, "notes": ["The slab was started in the crystal's magnetic order, and no other was tried at the face.", "The surface stress is rough: in our test on one face of a metal, it went from 0.8 to 1.9 N/m with the mesh and the thickness.", "The moments are sizes, for each element's outermost atoms, however deep those lie. Each is within a sphere whose radius is about 0.4 of its atom's shortest bond, so a change in that bond at the face changes the value by that alone.", "The cut breaks 48.5 Co–Ga (2.49 Å), 12.1 Co–Co (2.86 Å) and 12.1 Fe–Ga (2.81 Å) bonds per nm², for the two new faces together.", "The slab's two sides differ, so its energy and stress are their means, and any pair of numbers is in the order of the terminations.", "The slab is bare and stoichiometric. A learned potential (PET-OMat) chose its cut and starting positions, from which r²SCAN relaxed it, with its middle held. A reconstruction may have been missed, and no other thickness was tried.", "The remaining notes are on the crystal's structure and ground state.", "r²SCAN puts the magnetic metals Cr, Fe and Co too low in energy beside many of their compounds, so one that has been made can seem unstable, most of all where that element is among its competing phases.", "r²SCAN can give a metal moments that are too large, or that the real one lacks, and can choose the wrong order."], "caution": "The crystal's structure or ground state is in some doubt; see the notes after the results.", "structure": {"cell": {"a": 2.873, "c": 8.456}, "sites": [["Fe", "1a", 0, 0, 0], ["Co", "1d", 0.5, 0.5, 0.5], ["Co", "2h", 0.5, 0.5, 0.1613], ["Ga", "2g", 0, 0, 0.3319]], "relaxed_in": "r²SCAN", "starting_structure": "a calculated one from the Alexandria database", "slab": {"atoms": 12, "thickness_A": 16.9, "surface_cell": {"a": 2.87, "b": 2.87, "gamma": 90.0}}}, "values": {"mean_surface_energy_J_per_m2": 2.33, "work_function_eV": [4.14, 3.77], "mean_tensile_surface_stress_averaged_over_directions_N_per_m": 2.5, "outer_atoms_move_out_from_slab_middle_A": [{"Co": -0.03}, {"Ga": -0.04}], "moment_within_spheres_of_topmost_atoms_μB": [{"Co": 1.99, "Fe": 2.96}, {"Co": 0.79, "Fe": 3.08}], "their_moment_within_spheres_in_the_crystal_μB": [{"Co": 1.52, "Fe": 3.07}, {"Co": 0.65, "Fe": 3.07}]}, "ground_state": {"method": "r²SCAN", "program": "dft", "energy_above_hull_meV_per_atom": 25, "magnetic_order": "ferrimagnetic"}, "notes_on_the_results": {"notes": ["Another cut of this face gives 2.25 J/m², as the mean of its two sides.", "Another cut of this face gives 2.22 J/m².", "The remaining notes are on the crystal's structure and ground state.", "Another structure of this formula, one built by analogy with a form of TiCo₃Ga₂, in space group P-3m1, lies 18 meV per atom below the crystal."]}, "run_times": {"this_property": ["The learned potential PET-OMat, first guess at the structure, which DFT may not use (6 atoms): 6 s on 4 vCPUs (AMD EPYC).", "The learned potential PET-OMat, screening and relaxations of candidate slabs, 3 runs (at most 96 atoms): from 22 s (1 face) to 2.0 min (14 faces) on 16 vCPUs, summing to 3.3 min.", "r²SCAN relaxation in a fixed cell, 6 runs (spin-polarised, cell with vacuum): from 13 s (12 atoms, 169 k-points, 5 steps) to 11 min (48 atoms, 49 k-points, 7 steps) on 16 vCPUs, summing to 14 min.", "r²SCAN single point, 12 runs (spin-polarised): from 17 s (6 atoms, 2,888 k-points) to 6.2 min (48 atoms, 100 k-points, cell with vacuum) on 16 vCPUs (Intel Xeon), summing to 21 min.", "Together these used 10 vCPU-hours.", "These runs were for 6 cuts of its faces together."]}}